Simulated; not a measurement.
{"formula": "Li6CoV(CO3)2(PO4)2", "space_group": "Pm", "property": "magnetic ground state among collinear orders", "method": {"name": "r²SCAN+U (U = 2.3 eV on Co and 1 eV on V)", "program": "dft", "known_error": "On oxides and halides with a U in our tests, it told rightly whether a magnet has a net moment or is an antiferromagnet in 158 of 184, missed measured ordered moments by 0.3 μB on average, and gave an order to 10 of 11 that really have none. Its competing phases and elements may have used any of our builds. Put on one zero, their energies agreed within 0.13 meV per atom in nine of ten, but about one magnetic run in fifty ended in another state."}, "notes": ["The moments are spins alone, and a site's is that within a sphere whose radius is about 0.4 of its atom's shortest bond.", "In our tests on oxides, the gap in r²SCAN with a U missed measured ones by 0.5 eV on average, and was about as often too wide as too narrow."], "caution": "Some of these results are doubtful; see the notes after them.", "values": {"magnetic_order": "antiferromagnetic", "kind_of_order_is_decided_in_this_method": true, "net_moment_μB_per_formula_unit": 0.0, "site_moments_μB": {"Co": [2.61, -2.61], "V": [2.2, -2.2]}, "list_of_orders": [{"order": "the ground state's order (spins opposed in all of the Co–Co pairs at 4.91 Å, half of the Co–V pairs at 4.94 Å and half at 6.53 Å)", "energy_meV_per_magnetic_atom": -3.6}, {"order": "spins opposed in all of the Co–Co pairs at 4.91 Å, none of the Co–V pairs at 4.94 Å and all at 6.53 Å", "energy_meV_per_magnetic_atom": -2.2}, {"order": "spins opposed in all of the Co–Co pairs at 4.91 Å, none of the Co–V pairs at 4.94 Å and none at 6.53 Å", "energy_meV_per_magnetic_atom": -2.2}, {"order": "Co opposed to V (spins opposed in none of the Co–Co pairs at 4.91 Å, all of the Co–V pairs at 4.94 Å and all at 6.53 Å)", "energy_meV_per_magnetic_atom": -0.7}, {"order": "parallel spins", "energy_meV_per_magnetic_atom": 0}]}, "structure": {"cell": {"a": 4.912, "b": 6.44, "c": 8.409, "beta": 96.38}, "sites": [["Li", "1a", 0, 0, 0], ["Li", "1b", 0.3994, 0.5, 0.2077], ["Li", "2c", 0.4682, 0.2296, 0.8288], ["Li", "2c", 0.9334, 0.2671, 0.3798], ["Co", "1a", 0.4135, 0, 0.4349], ["V", "1b", 0.99, 0.5, 0.778], ["C", "1a", 0.5285, 0, 0.1449], ["C", "1b", 0.8674, 0.5, 0.067], ["P", "1a", 0.9338, 0, 0.6949], ["P", "1b", 0.468, 0.5, 0.5131], ["O", "1a", 0.038, 0, 0.5308], ["O", "1a", 0.2775, 0, 0.1722], ["O", "1a", 0.5994, 0, 0.0025], ["O", "1a", 0.6159, 0, 0.6714], ["O", "1a", 0.7118, 0, 0.2685], ["O", "1b", 0.118, 0.5, 0.0367], ["O", "1b", 0.3661, 0.5, 0.6778], ["O", "1b", 0.6817, 0.5, 0.945], ["O", "1b", 0.7852, 0.5, 0.535], ["O", "1b", 0.8022, 0.5, 0.2102], ["O", "2c", 0.0406, 0.1842, 0.8011], ["O", "2c", 0.3608, 0.3132, 0.4083]], "relaxed_in": "r²SCAN+U (U = 2.3 eV on Co and 1 eV on V)", "starting_structure": "a calculated one from the Materials Project"}, "ground_state": {"method": "r²SCAN+U", "program": "dft", "energy_above_hull_meV_per_atom": 72}, "notes_on_the_results": {"notes": ["By their coarse meshes of k-points, the list's energies can be several meV off.", "Spins are opposed in all of the Co–Co pairs at 4.91 Å and in all of the V–V pairs at 4.91 Å. The spins form alternating (110) layers, 3.9 Å apart.", "This is the lowest state found from 11 collinear starts. The list's distances and energies, per Co or V atom, are from rougher runs with fewer k-points, on the structure relaxed from parallel spins. With the full k-points, and relaxed only where that promised a gain, this state lies 3.6 meV per Co or V atom below parallel spins. Relaxing this order promised next to no gain, so its structure is the one to which the parallel start relaxed. The list leaves out further states, from −2.2 up.", "The electrons with a U may settle in several states, and this is the lowest that a search found in this cell."]}}